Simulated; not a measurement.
{"formula": "Bi2CoGaO6", "space_group": "Cm", "property": "band gap", "method": {"name": "HSE06, without phonons or spin–orbit coupling, but for the values that name the coupling", "program": "dft", "known_error": "In our tests on 44 magnetic insulators of 3d metals, HSE06 missed the measured gap, mostly an edge of absorption, by 0.7 eV on average, and was usually too wide."}, "notes": ["Whether the gap is direct is judged in the zone of the magnetic cell, which is twice as large as the crystal's primitive cell and folds its bands.", "Excitations within a partly filled d shell can absorb light far below this gap.", "That is with the moments along c, and is only an estimate, since a magnet's band edges may be other states in the two methods.", "The remaining notes are on the crystal's structure and ground state.", "r²SCAN+U can choose the wrong magnetic order, or give one to a crystal that really has none.", "With a U, an order of the d orbitals can distort a crystal far more than it really does."], "caution": "The crystal's structure or ground state is in some doubt; see the notes after the results.", "structure": {"cell": {"a": 7.486, "b": 7.397, "c": 5.933, "beta": 126.72}, "sites": [["Bi", "4b", 0, 0.244, 0], ["Co", "2a", 0.4493, 0, 0.4356], ["Ga", "2a", 0.9373, 0, 0.4269], ["O", "2a", 0.1055, 0, 0.8086], ["O", "2a", 0.1219, 0, 0.2906], ["O", "2a", 0.6218, 0, 0.2796], ["O", "2a", 0.6272, 0, 0.8024], ["O", "4b", 0.3687, 0.2517, 0.2805]], "relaxed_in": "r²SCAN+U (U = 2.3 eV on Co)", "starting_structure": "a calculated one from the Alexandria database"}, "values": {"band_gap_eV": 2.73, "gap_type": "direct", "least_direct_gap_eV": 2.73, "band_gap_with_spin_orbit_eV": 2.6, "sizes_of_the_largest_moments_within_atomic_spheres_μB": {"Co": 2.83, "O": 0.38}}, "ground_state": {"method": "r²SCAN+U", "program": "dft", "energy_above_hull_meV_per_atom": 46, "band_gap_eV": 1.83, "band_gap_with_spin_orbit_eV": 1.69, "magnetic_order": "antiferromagnetic"}, "notes_on_the_results": {"notes": ["The gap with spin–orbit coupling is HSE06's, less the 0.13 eV that the coupling takes from the gap in r²SCAN+U on this structure.", "The remaining notes are on the crystal's structure and ground state.", "The crystal's relaxation began in space group R3 with 10 atoms in the primitive cell, and didn't keep that symmetry."]}, "run_times": {"this_property": ["HSE06 single point with band energies (20 atoms, 32 k-points, bands at 4 k-points, spin-polarised): 1.7 min on 16 vCPUs (Intel Xeon)."]}}